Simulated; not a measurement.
{"formula": "Y2TiO5", "space_group": "Pnma", "property": "band gap", "method": {"name": "HSE06, without phonons or spin–orbit coupling, but for the values that name the coupling", "program": "dft", "known_error": "In our tests on 35 oxides of early transition metals to which it gave over 4 eV, HSE06's gap was always wider than the measured one, mostly an edge of absorption, by 1.0 eV on average."}, "notes": ["HSE06's band edges were sought on its k-mesh, at points where the ground state's bands lie at or near their edges, and where its own levels pointed to a narrower gap. So a place that symmetry doesn't fix is usually taken from those bands, and is only rough.", "Coordinates of k are in the reciprocal axes of the conventional cell."], "values": {"band_gap_eV": 5.19, "gap_type": "indirect", "valence_top_at": "near k = (0, 0.38, 0)", "conduction_bottom_at": "Γ", "least_direct_gap_eV": 5.32, "least_direct_gap_at": "Γ", "band_gap_with_spin_orbit_eV": 5.19}, "structure": {"cell": {"a": 10.342, "b": 3.687, "c": 11.242}, "sites": [["Y", "4c", 0.1157, 0.25, 0.2231], ["Y", "4c", 0.1362, 0.25, 0.5564], ["Ti", "4c", 0.1737, 0.25, 0.8809], ["O", "4c", 0.0065, 0.25, 0.8459], ["O", "4c", 0.2249, 0.25, 0.043], ["O", "4c", 0.2561, 0.25, 0.7299], ["O", "4c", 0.2652, 0.25, 0.3837], ["O", "4c", 0.4944, 0.25, 0.1052]], "relaxed_in": "r²SCAN", "starting_structure": "a calculated one from the Materials Project"}, "ground_state": {"method": "r²SCAN", "program": "dft", "energy_above_hull_meV_per_atom": 0, "band_gap_eV": 3.86, "magnetic_order": "none"}, "notes_on_the_results": {"notes": ["Spin–orbit coupling doesn't change the gap in r²SCAN on this structure, and so is taken not to change HSE06's."]}, "run_times": {"this_property": ["HSE06 single point with band energies (32 atoms, 12 k-points, bands at 2 k-points): 82 s on 16 vCPUs (AMD EPYC).", "r²SCAN+SOC single point with band energies (32 atoms, 24 k-points, with a search for the band edges): 39 min on 16 vCPUs (Intel Xeon).", "Together these used 11 vCPU-hours.", "Of these, the runs added for a study of the band edges with spin–orbit coupling used 10 vCPU-hours."]}}